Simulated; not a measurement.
{"formula": "Zr5Sb4", "space_group": "P6_3/mcm", "property": "relaxed structure and formation energy", "method": {"name": "r²SCAN", "program": "dft", "known_error": "On compounds other than oxides and halides in our tests, it missed measured formation enthalpies by 0.06 eV per atom and volumes by 1.6% on average. Its competing phases and elements may have used one too. Put on one zero, their energies agreed within 0.13 meV per atom in nine of ten, but about one magnetic run in fifty ended in another state."}, "notes": ["A learned potential took the relaxation's first steps, and DFT finished it. No distortion of lower symmetry was looked for, except any that an order of spins or orbitals brings, so the crystal may be unstable against one.", "The values with spin–orbit coupling rest on a further run, with no atom moved. All the others leave it out.", "The hull is built from a list of measured and predicted phases of these elements, in the same method. Most of those were relaxed by a learned potential and then loosely by DFT, which in a few left the potential's cell as it was.", "In our tests the cohesive energies of 22 transition metals missed by 0.4 eV per atom on average, and a compound carries its elements' errors in proportion.", "The states at the Fermi level are averaged over about 0.1 eV.", "A label such as Zr1 counts that element's sites, in the structure's order.", "The formation energy is relative to ω-Zr (lower in r²SCAN than its usual form) and rhombohedral Sb.", "Our list of phases has no other structure of this formula, so none was compared."], "values": {"formation_energy_eV_per_atom": -0.776, "energy_above_hull_meV_per_atom": 49, "cohesive_energy_eV_per_atom": 5.07, "band_gap_eV": 0.0, "states_at_fermi_level_per_eV_per_atom": 0.7, "unenhanced_sommerfeld_coefficient_mJ_per_K2_per_mol_of_atoms": 1.65, "density_g_per_cm3": 7.82, "volume_Å3_per_atom": 22.25, "magnetic_order": "none", "formation_energy_with_spin_orbit_eV_per_atom": -0.776, "band_gap_with_spin_orbit_eV": 0.0, "states_at_fermi_level_with_spin_orbit_per_eV_per_atom": 0.69, "dimensions_of_bonding": 3, "is_polar": false, "nearest_neighbours_Å": {"Zr–Sb": 2.89, "Zr–Zr": 2.97}, "neighbours": {"Zr1": "8 Zr (2 at 2.97 and 6 at 3.53 Å) and 6 Sb at 3.11 Å", "Zr2": "7 Sb at 2.89 to 3.12 Å and 4 Zr at 3.53 Å", "Sb1": "6 Zr at 2.89 Å and 2 Sb at 2.97 Å", "Sb2": "9 Zr at 2.91 to 3.12 Å"}, "lowest_mixture_of_other_formulas": [{"formula": "Zr10Sb7", "space_group": "P-31m", "share_of_atoms": 0.63, "formation_energy_eV_per_atom": -0.831, "structure_is_from": "our own calculations"}, {"formula": "ZrSb", "space_group": "Cmcm", "share_of_atoms": 0.37, "formation_energy_eV_per_atom": -0.814, "structure_is_from": "the Materials Project"}], "energy_above_that_mixture_meV_per_atom": 49}, "structure": {"cell": {"a": 8.821, "c": 5.942}, "sites": [["Zr", "4d", "1/3", "2/3", 0], ["Zr", "6g", 0.2807, 0, 0.25], ["Sb", "2b", 0, 0, 0], ["Sb", "6g", 0.6105, 0, 0.25]], "relaxed_in": "r²SCAN", "before_relaxation": {"source": "a calculated one from the Materials Project", "space_group": "P6_3/mcm", "cell": {"a": 8.815, "c": 5.955}, "sites": [["Zr", "4d", "1/3", "2/3", 0], ["Zr", "6g", 0.2804, 0, 0.25], ["Sb", "2b", 0, 0, 0], ["Sb", "6g", 0.61, 0, 0.25]]}}, "notes_on_the_results": {"notes": ["The relaxed crystal is itself among the listed phases, one from the Materials Project, and the Materials Project or the COD lists a sample in its space group.", "No lower state came from starting with parallel or opposed spins."]}, "run_times": {"relaxation_and_ground_state": ["r²SCAN single point, 11 runs: from 14 s (18 atoms, 96 k-points, light settings) to 1.9 min (36 atoms, 48 k-points, spin-polarised, light settings) on 4 vCPUs, summing to 7.0 min.", "r²SCAN relaxation, 2 runs (18 atoms): 46 s (175 k-points, 4 steps) and 57 s (324 k-points, 3 steps) on 4 vCPUs (Intel Xeon).", "r²SCAN single point with band energies (18 atoms, 175 k-points, bands at 78 k-points): 54 s on 4 vCPUs (Intel Xeon Platinum 8488C).", "r²SCAN single point with density of states (18 atoms, 80 k-points, 640-point k-mesh for the density of states): 39 s on 4 vCPUs (Intel Xeon 6975P-C).", "r²SCAN+SOC single point with density of states (18 atoms, 80 k-points, 640-point k-mesh for the density of states): 4 s on one H100 GPU.", "Together these used 41 vCPU-minutes and 4 s of an H100."]}}